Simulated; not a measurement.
{"formula": "Ra2SmBiO6", "space_group": "Fm-3m", "property": "relaxed structure and formation energy", "method": {"name": "r²SCAN", "program": "our DFT code", "known_error": "On compounds of trivalent lanthanides with 4f in the core in our tests, it missed measured volumes by 1.5% and five formation enthalpies by 0.1 eV per atom on average."}, "notes": ["DFT took every step of the relaxation. No distortion of lower symmetry was looked for, except any that an order of spins or orbitals brings, so the crystal may be unstable against one.", "The values with spin–orbit coupling rest on a further run, with no atom moved. All the others leave it out. In our tests on four compounds of Pb, formation energies lay 0.12 eV per atom below measured enthalpies on average without the coupling, and 0.03 below with it.", "The hull is built from a list of measured and predicted phases of these elements, in the same method. Most of those were relaxed by a learned potential and then loosely by DFT, which in a few left the potential's cell as it was.", "The formation energy is relative to bcc Ra, rhombohedral Sm, rhombohedral Bi and O₂ molecules.", "Nearly all the compounds of Ra from which the hull is built are copies of like elements' compounds, so a missing competing phase is likelier than usual.", "Sm is calculated as trivalent, with its 4f electrons held in the core, so their moment and levels are left out. Its PAW file is pslibrary's, regenerated with an added f projector that was set by agreement with VASP.", "Holding 4f in the core leaves false steps in formation energy from one lanthanide to the next. In our tests against measurement, and relative to La₂O₃, the sesquioxides in plain r²SCAN are bound too weakly by 0.4 eV for each Pr, 0.25 for Nd and 0.1 for Sm, and too strongly by up to 0.1 for Tb to Er and 0.2 for Tm. Gd's and Lu's, with 4f in the valence, are 0.15 and 0.2 too weak on that scale. The steps are smaller in alloys. The energy above the hull mostly cancels these steps. A frozen 4f shell overstates the lanthanides' contraction. In our r²SCAN tests against measured cells, insulators' volumes were typically 2% too large with Pr or Nd and 1 to 2% too small with Dy to Tm, against 0.5% too large with Y, La or Lu. Sm's empty 4f level may really lie below the conduction band, and narrow the gap.", "Radium has no stable isotope, so this crystal is radioactive.", "The gap in r²SCAN is usually too narrow, unless a real 4f level lies inside it.", "Its values with spin–orbit coupling are our DFT code's without it, plus the changes that VASP finds in r²SCAN, since our DFT code can't add it with our PAW files that hold 4f electrons in the core."], "caution": "Some of these results are doubtful; see the notes after them.", "values": {"formation_energy_eV_per_atom": -2.572, "energy_above_hull_meV_per_atom": 0, "band_gap_eV": 2.66, "gap_is_direct": false, "least_direct_gap_eV": 2.68, "density_g_per_cm3": 8.9, "volume_Å3_per_atom": 16.94, "magnetic_order_without_4f_moments": "none", "formation_energy_with_spin_orbit_eV_per_atom": -2.525, "band_gap_with_spin_orbit_eV": 2.67, "least_direct_gap_with_spin_orbit_eV": 2.7, "dimensions_of_bonding": 3, "is_polar": false, "nearest_neighbours_Å": {"Bi–O": 2.1, "Sm–O": 2.29, "Ra–O": 3.11}, "neighbours": {"Ra": "12 O at 3.11 Å [RaO₁₂ cuboctahedron]", "Sm": "6 O at 2.29 Å [SmO₆ octahedron]", "Bi": "6 O at 2.10 Å [BiO₆ octahedron]", "O": "1 Bi at 2.10 Å, 1 Sm at 2.29 Å and 4 Ra at 3.11 Å"}, "shortest_distances_of_other_pairs_Å": {"Ra–Sm": 3.8, "Ra–Bi": 3.8}, "lowest_mixture_of_other_formulas": [{"formula": "Ra8Bi4O17", "space_group": "Cm", "share_of_atoms": 0.483, "formation_energy_eV_per_atom": -2.089, "structure_is_by_analogy": true}, {"formula": "Sm2O3", "space_group": "Ia-3", "share_of_atoms": 0.25, "formation_energy_eV_per_atom": -3.729, "structure_is_from": "the Materials Project"}, {"formula": "RaBiO3", "space_group": "R-3", "share_of_atoms": 0.167, "formation_energy_eV_per_atom": -1.94, "structure_is_by_analogy": true}, {"formula": "RaO2", "space_group": "I4/mmm", "share_of_atoms": 0.1, "formation_energy_eV_per_atom": -1.966, "structure_is_by_analogy": true}], "energy_above_that_mixture_meV_per_atom": -111}, "structure": {"cell": {"a": 8.783}, "sites": [["Ra", "8c", 0.25, 0.25, 0.25], ["Sm", "4a", 0, 0, 0], ["Bi", "4b", 0.5, 0.5, 0.5], ["O", "24e", 0.2604, 0, 0]], "relaxed_in": "r²SCAN", "before_relaxation": {"source": "a guess, made by putting other elements into a known structure and scaling its cell", "space_group": "Fm-3m", "cell": {"a": 8.887}, "sites": [["Ra", "8c", 0.25, 0.25, 0.25], ["Sm", "4a", 0, 0, 0], ["Bi", "4b", 0.5, 0.5, 0.5], ["O", "24e", 0.258, 0, 0]]}}, "notes_on_the_results": {"notes": ["Through its 12 O, Ra shares faces with 6 Ra, 4 Sm and 4 Bi, and corners with 12 Ra. Through its 6 O, Sm shares faces with 8 Ra, and corners with 6 Bi. Through its 6 O, Bi shares faces with 8 Ra, and corners with 6 Sm.", "Another structure of this formula, one built by analogy with a form of Ba₂LuBiO₆, in space group R-3, is level with the crystal, and has nearly the same volume.", "No moments survive from a start with parallel spins.", "The band gap is indirect, from Γ to X. The least direct gap lies at X.", "In VASP's r²SCAN, the gap with spin–orbit coupling is 2.65 eV, against 2.63 eV without it."]}, "run_times": {"relaxation_and_ground_state": ["Our DFT code, r²SCAN single point, 2 runs (10 atoms): 9 s (6×6×6 k-mesh) and 19 s (4×4×4 k-mesh, spin-polarised) on 4 vCPUs (Intel Xeon).", "Our DFT code, r²SCAN relaxation (10 atoms, 4×4×4 k-mesh, 5 steps): 24 s on 4 vCPUs (Intel Xeon).", "Our DFT code, r²SCAN single point with band energies, 2 runs (10 atoms, 4×4×4 k-mesh): 9 s (bands at 12 k-points) and 10 s (bands at 32 k-points) on 4 vCPUs (Intel Xeon)."]}}